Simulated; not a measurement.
{"formula": "Nb2Co2AlSb", "space_group": "I-42d", "property": "effective masses", "method": {"name": "r²SCAN without spin–orbit coupling or phonons, as the bare bands' conductivity masses, averaged over each edge's carriers at 300 K", "program": "The DFT code and BoltzTraP2 26.3.1", "known_error": "We have no test on the edges of a gap that may lie between d levels, whose masses depend strongly on the functional."}, "notes": ["A carrier's mass is the harmonic mean over directions.", "The distance to the next band is the least at one k-point, among the states within 0.1 eV of the edge.", "Spin–orbit coupling on its heavy atoms can change the masses markedly.", "Spin–orbit coupling splits a degenerate valence top, and can make the holes' density-of-states mass lighter.", "Coordinates of k are in the reciprocal axes of the conventional cell.", "The remaining notes are on the crystal's structure and ground state.", "r²SCAN puts the magnetic metals Cr, Fe and Co too low in energy beside many of their compounds, so one that has been made can seem unstable, most of all where that element is among its competing phases.", "In an intermetallic compound, boride, carbide or silicide of a transition metal, the gap in r²SCAN can be too wide as well as too narrow."], "values": {"electron_mass_mₑ": 0.36, "electron_density_of_states_mass_mₑ": 0.72, "effective_density_of_conduction_states_at_300_K_per_cm3": 1.5e+19, "conduction_bottom_at": "near k = (0, 0, 0.96)", "distance_to_the_next_conduction_band_eV": 0.0, "hole_mass_mₑ": 0.66, "hole_masses_by_direction_mₑ": {"in the ab plane": 0.5, "along c": 1.8}, "hole_density_of_states_mass_mₑ": 1.1, "effective_density_of_valence_states_at_300_K_per_cm3": 3e+19, "valence_top_at": "Γ", "distance_to_the_next_valence_band_eV": 0.0}, "structure": {"cell": {"a": 5.827, "c": 11.654}, "sites": [["Nb", "8c", 0, 0, 0.2434], ["Co", "8d", 0.2448, 0.25, 0.125], ["Al", "4a", 0, 0, 0], ["Sb", "4b", 0, 0, 0.5]], "relaxed_in": "r²SCAN", "starting_structure": "a calculated one from the Open Quantum Materials Database"}, "ground_state": {"method": "r²SCAN", "program": "dft", "energy_above_hull_meV_per_atom": 40, "magnetic_order": "none"}, "notes_on_the_results": {"notes": ["The conduction band comes within 0.02 eV of its bottom at Γ too.", "Two bands meet at the valence top."]}, "run_times": {"this_property": ["r²SCAN single point with band energies, 2 runs (12 atoms, 147 k-points): 15 s (bands at 1 k-point) and 22 s (bands at 30 k-points) on 4 vCPUs (AMD EPYC).", "r²SCAN single point with band energies, 5 runs (12 atoms, 147 k-points): from 16 s (bands at 133 k-points) to 64 s (bands at 320 k-points) on 16 vCPUs (AMD EPYC), summing to 2.4 min.", "BoltzTraP2, band interpolation and Boltzmann transport (12 atoms, 9 bands, 522 irreducible k-points): 15 s on 4 vCPUs (AMD EPYC).", "Together these used 42 vCPU-minutes."]}}